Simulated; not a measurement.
{"formula": "Rb4U3SnS12", "space_group": "Im-3m", "property": "band gap", "method": {"name": "HSE06, without phonons or spin–orbit coupling, but for the values that name the coupling", "program": "dft", "known_error": "In our three tests on gaps that end in an empty f level, HSE06 without spin–orbit coupling lay 0 to 1.1 eV above the measured optical gap."}, "notes": ["Whether the gap is direct is left open, since the calculated cell is nearly 4 copies of a smaller one, whose bands it folds together.", "The change that spin–orbit coupling makes to the gap is from HSE06 made self-consistent with it.", "The remaining notes are on the crystal's structure and ground state.", "The ground state's two gaps alone don't show whether spin–orbit coupling has inverted the bands."], "values": {"band_gap_eV": 1.05, "gap_type": null, "least_direct_gap_eV": null, "band_gap_with_spin_orbit_eV": 0.68}, "structure": {"cell": {"a": 10.31}, "sites": [["Rb", "8c", 0.25, 0.25, 0.25], ["U", "6b", 0, 0.5, 0.5], ["Sn", "2a", 0, 0, 0], ["S", "12d", 0.25, 0, 0.5], ["S", "12e", 0.2615, 0, 0]], "relaxed_in": "r²SCAN+rVV10", "starting_structure": "a calculated one from the Alexandria database"}, "ground_state": {"method": "r²SCAN+rVV10", "program": "dft", "energy_above_hull_meV_per_atom": 84, "band_gap_eV": 0.46, "band_gap_with_spin_orbit_eV": 0.15, "magnetic_order": "none"}, "run_times": {"this_property": ["HSE06 single point with band energies, 2 runs (20 atoms): 74 s (2×2×2 k-mesh, bands at 2 k-points) and 4.0 min (3×3×3 k-mesh, bands at 4 k-points) on 16 vCPUs (Intel Xeon).", "HSE06+SOC single point with band energies, 2 runs (20 atoms, 3×3×3 k-mesh, bands at 2 k-points): 14 min each on 16 vCPUs (Intel Xeon).", "Together these used 8.9 vCPU-hours."]}}